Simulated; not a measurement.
{"formula": "Ca3Pd9AuB2", "space_group": "P-3m1", "property": "plasma frequency and Fermi velocity", "method": {"name": "r²SCAN", "program": "The DFT code and BoltzTraP2 26.3.1", "known_error": "In our tests on 28 metals, its plasma frequencies missed the measured ones by 13% in the median and were mostly too high, most of all in the magnets Fe and FeSn, at 1.7 and 2.6 times the measured."}, "notes": ["BoltzTraP2 interpolated the bands from 264 irreducible k-points. The sums over the Fermi surface are at 300 K, without spin–orbit coupling. The plasma frequency is Drude's, unscreened. All electrons are taken to have one mean free path λ, which isn't calculated. Correlations that make electrons heavier are left out."], "structure": {"cell": {"a": 5.752, "c": 9.21}, "sites": [["Ca", "1a", 0, 0, 0], ["Ca", "2d", "1/3", "2/3", 0.3842], ["Pd", "3e", 0.5, 0, 0], ["Pd", "6i", 0.1637, 0.8363, 0.7322], ["Au", "1b", 0, 0, 0.5], ["B", "2d", "1/3", "2/3", 0.854]], "relaxed_in": "r²SCAN", "starting_structure": "a calculated one from the Alexandria database"}, "values": {"plasma_frequency_eV": 3.52, "rms_fermi_velocity_1e5_m_per_s": 5.57, "resistivity_times_mean_free_path_1e-16_ohm_m2": 23.0, "lowest_plasma_frequency_eV": 3.01, "highest_plasma_frequency_eV": 4.37, "resistivity_times_mean_free_path_along_best_axis_1e-16_ohm_m2": 15.4, "resistivity_times_mean_free_path_along_worst_axis_1e-16_ohm_m2": 30.6}, "ground_state": {"method": "r²SCAN", "program": "dft", "energy_above_hull_meV_per_atom": 94, "magnetic_order": "none"}, "notes_on_the_results": {"notes": ["The plasma frequency is 3.01 eV in the ab plane and 4.37 along c, with a root mean square of 3.52. On their own k-mesh, these sums have 0.27 states per eV and atom at the Fermi level.", "The resistivity times λ is 30.6 × 10⁻¹⁶ Ω m² in the ab plane and 15.4 along c, with a harmonic mean of 23.0."]}, "run_times": {"this_property": ["r²SCAN single point with band energies, 5 runs (15 atoms, 240 k-points): from 18 s (bands at 40 k-points) to 49 s (bands at 320 k-points) on 16 vCPUs, summing to 2.5 min.", "BoltzTraP2, band interpolation and Boltzmann transport, 3 runs (15 atoms, 5 bands): from 4 s (40 irreducible k-points) to 4 s (264 irreducible k-points) on 4 vCPUs (AMD EPYC), summing to 12 s.", "Together these used 40 vCPU-minutes."]}}